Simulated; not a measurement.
{"formula": "Y8Ge5Se", "space_group": "I-4", "property": "electric field gradients and quadrupole couplings", "method": {"name": "r²SCAN", "program": "dft", "known_error": "In our tests on 74 crystals, none a known magnet or with a U, 83 quadrupole couplings lay typically 10% from the measured ones, but small ones can be far off, and in four salts with nearly degenerate d orbitals Fe's Mössbauer splittings were mostly 1.6 to 3 times too large."}, "notes": ["The gradients are for atoms at rest. Vzz is the tensor's principal value of largest size. A coupling is the size of eQVzz/h, for the isotope's tabulated quadrupole moment Q (Stone, IAEA, INDC(NDS)-0833, 2021). A site's number counts its element's sites in the structure's order.", "The gradients are those of the magnetic state, whose order, uneven filling of the orbitals or slight distortion can give a site a gradient or an asymmetry that the structure's symmetry forbids. Where it makes a site's atoms differ, the largest is given. An NQR line leaves out the hyperfine field of that order, which would split it."], "caution": "Some of these results are doubtful; see the notes after them.", "structure": {"cell": {"a": 8.809, "c": 8.838}, "sites": [["Y", "8g", 0.0665, 0.1811, 0.3084], ["Y", "8g", 0.0689, 0.3129, 0.9356], ["Ge", "2a", 0, 0, 0], ["Ge", "8g", 0.1274, 0.2501, 0.6223], ["Se", "2c", 0, 0.5, 0.25]], "relaxed_in": "r²SCAN", "starting_structure": "a calculated one from the Alexandria database"}, "values": {"sites": {"Y1": {"Vzz_1e21_V_per_m2": 4.27, "asymmetry": 0.48}, "Y2": {"Vzz_1e21_V_per_m2": 4.47, "asymmetry": 0.1}, "Ge1": {"Vzz_1e21_V_per_m2": 6.33, "asymmetry": 0.0, "Vzz_axis": "along c", "isotope": "73Ge", "quadrupole_coupling_size_MHz": 30.0, "highest_NQR_line_MHz": 5.0}, "Ge2": {"Vzz_1e21_V_per_m2": 5.75, "asymmetry": 0.19, "Vzz_axis": "at right angles to c", "isotope": "73Ge", "quadrupole_coupling_size_MHz": 27.2, "highest_NQR_line_MHz": 4.53}, "Se": {"Vzz_1e21_V_per_m2": 6.83, "asymmetry": 0.0}}}, "ground_state": {"method": "r²SCAN", "program": "dft", "energy_above_hull_meV_per_atom": 57, "magnetic_order": "ferromagnetic"}, "notes_on_the_results": {"notes": ["By Löwdin's projections, Ge1's p orbital along the axis of Vzz holds 1.07 electrons, and the two across it 1.13 each on average; Ge2's p orbital along the axis of Vzz holds 1.10 electrons, and the two across it 1.14 each on average. These counts move charge from anions to cations, so they compare only between sites with like neighbours, and to about 0.03 electron. In our tests an imbalance of under 0.2 electron followed the gradient poorly.", "At Y1, Y2 and Se, a coarser mesh of k-points may change the gradient by up to a quarter, or by 0.04 × 10²¹ V/m² where it is small.", "The remaining notes are on the crystal's structure and ground state.", "DFT often gives a metal weak moments that the real one lacks, so this one's may not be real."]}, "run_times": {"this_property": ["r²SCAN single point with electric field gradients, 2 runs (14 atoms, spin-polarised): 67 s (500 k-points) and 79 s (256 k-points) on 16 vCPUs.", "r²SCAN single point (14 atoms, 256 k-points, spin-polarised): 96 s on 16 vCPUs (Intel Xeon).", "Together these used 65 vCPU-minutes."]}}